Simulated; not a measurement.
{"formula": "Hf2CS", "space_group": "R3m", "property": "electric field gradients and quadrupole couplings", "method": {"name": "r²SCAN", "program": "dft", "known_error": "In our tests on 74 crystals, 83 quadrupole couplings of various elements lay typically 10% from the measured ones, and within 25% four times in five, though small ones can be far off."}, "notes": ["The gradients are for atoms at rest. Vzz is the tensor's principal value of largest size. A coupling is the size of eQVzz/h, for the isotope's tabulated quadrupole moment Q (Stone, IAEA, INDC(NDS)-0833, 2021). A site's number counts its element's sites in the structure's order.", "Spin–orbit coupling is left out, which can move the gradients at and beside Hf. In our tests it moved some heavy elements' by next to nothing, and Bi's in Bi₂Se₃ by over half."], "caution": "Some of these results are doubtful; see the notes after them.", "values": {"sites": {"Hf1": {"Vzz_1e21_V_per_m2": 4.4, "asymmetry": 0.0, "isotope": "177Hf", "quadrupole_coupling_size_MHz": 359, "highest_NQR_line_MHz": 76.8}, "Hf2": {"Vzz_1e21_V_per_m2": 7.41, "asymmetry": 0.0, "isotope": "177Hf", "quadrupole_coupling_size_MHz": 604, "highest_NQR_line_MHz": 129}, "C": {"Vzz_1e21_V_per_m2": 0.22, "asymmetry": 0.0}, "S": {"Vzz_1e21_V_per_m2": 2.61, "asymmetry": 0.0, "Vzz_axis": "along c", "isotope": "33S", "quadrupole_coupling_size_MHz": 4.38, "highest_NQR_line_MHz": 2.19}}}, "structure": {"cell": {"a": 3.36, "c": 18.224}, "sites": [["Hf", "3a", 0, 0, 0], ["Hf", "3a", 0, 0, 0.1993], ["C", "3a", 0, 0, 0.5949], ["S", "3a", 0, 0, 0.766]], "relaxed_in": "r²SCAN", "starting_structure": "a calculated one from the Alexandria database"}, "ground_state": {"method": "r²SCAN", "program": "dft", "energy_above_hull_meV_per_atom": 18, "magnetic_order": "none"}, "notes_on_the_results": {"notes": ["By Löwdin's projections, S's p orbital along the axis of Vzz holds 1.51 electrons, and the two across it 1.56 each on average. These counts move charge from anions to cations, so they compare only between sites with like neighbours, and to about 0.03 electron. In our tests an imbalance of under 0.2 electron followed the gradient poorly.", "At Hf1, Hf2 and C, a coarser mesh of k-points may change the gradient by up to a quarter, or by 0.04 × 10²¹ V/m² where it is small.", "The remaining notes are on the crystal's structure and ground state.", "The crystal lies 18 meV per atom above another structure of this formula, one from the Materials Project in space group P6_3/mmc."]}, "run_times": {"this_property": ["r²SCAN single point with electric field gradients (4 atoms, 19,652 k-points): 30 s on 16 vCPUs (AMD EPYC).", "r²SCAN single point with electric field gradients (4 atoms, 6,912 k-points): 47 s on 4 vCPUs (Intel Xeon).", "r²SCAN single point (4 atoms, 4,000 k-points): 46 s on 4 vCPUs (Intel Xeon).", "Together these used 14 vCPU-minutes."]}}